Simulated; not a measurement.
{"material": "amorphous Fe₇₃Si₁₇Nb₁₀", "nominal_atomic_percent": {"Fe": 73.0, "Nb": 10.0, "Si": 17.0}, "how_its_cells_were_made": "The learned potential PET-OMat-S 1.0 cooled 4 melts of about 100 atoms (starting temperature 1800 to 1900 K) at 19 to 62 K/ps, with its pressure corrected to DFT's, to 45% of their starting temperature, and then to 300 K in a few ps. VASP, in r²SCAN at one k-point, with collinear spin from a ferromagnetic start, then relaxed each glass's atoms and volume at 0 K. So fast a quench leaves more disorder than a real glass has, and the composition may really crystallise or unmix.", "cell": "Number 1 of 4. One cell's values scatter about the glass's.", "atoms_in_the_cell": {"Fe": 73, "Nb": 10, "Si": 17}, "structure": {"method": "A learned potential's quench, relaxed in r²SCAN by VASP.", "cubic_cell_side_angstrom": 10.776, "positions_angstrom": {"Fe": [[9.85, 5.33, 4.71], [9.09, 6.84, 9.45], [10.72, 8.58, 7.9], [6.03, 8.75, 6.41], [2.49, 10.16, 10.24], [5.34, 3.39, 9.94], [9.81, 0.04, 0.57], [9.87, 9.54, 5.67], [5.48, 7.91, 1.08], [0.97, 3.7, 1.58], [9.37, 4.4, 2.17], [8.31, 3.2, 4.03], [9.28, 2.82, 6.47], [7.81, 4.83, 5.87], [9.74, 6.62, 6.88], [6.41, 4.04, 1.62], [7.27, 9.7, 4.64], [8.47, 7.51, 5.0], [0.25, 7.62, 4.72], [6.74, 5.69, 9.86], [2.73, 4.69, 7.2], [2.8, 6.38, 9.03], [2.91, 0.67, 5.76], [0.51, 5.78, 8.82], [7.72, 6.26, 1.15], [1.74, 2.64, 6.14], [3.52, 3.07, 0.76], [6.22, 1.14, 8.87], [5.0, 2.2, 2.59], [10.58, 4.1, 10.25], [10.42, 1.25, 2.61], [2.26, 9.6, 3.75], [4.97, 7.69, 9.09], [3.14, 7.93, 0.05], [0.6, 2.76, 8.27], [8.97, 9.62, 9.28], [4.44, 0.08, 3.87], [1.62, 9.36, 6.21], [7.18, 8.07, 10.23], [7.72, 1.97, 1.96], [9.54, 6.96, 2.85], [7.3, 8.11, 2.78], [9.14, 8.5, 0.99], [8.09, 3.94, 10.6], [2.16, 0.78, 8.09], [9.13, 4.53, 8.31], [8.34, 8.63, 7.21], [4.24, 2.58, 4.95], [3.59, 0.64, 1.31], [10.13, 9.42, 3.21], [4.13, 7.12, 6.8], [5.31, 4.65, 6.33], [6.24, 6.72, 4.99], [1.86, 5.77, 0.59], [9.1, 0.97, 4.6], [5.92, 10.39, 2.12], [5.41, 0.53, 6.18], [6.6, 1.22, 4.07], [5.87, 1.58, 0.47], [5.01, 9.94, 10.48], [10.3, 6.12, 0.72], [7.41, 10.41, 0.18], [4.1, 5.78, 4.7], [10.55, 0.72, 7.06], [6.92, 3.58, 8.13], [1.45, 6.89, 6.82], [4.94, 8.32, 3.76], [0.85, 5.72, 2.92], [4.21, 10.2, 7.98], [5.92, 4.11, 4.06], [1.09, 7.99, 2.13], [3.26, 7.0, 2.44], [1.84, 5.25, 5.03]], "Nb": [[2.31, 1.67, 3.12], [4.42, 5.59, 0.27], [1.33, 1.72, 10.76], [0.32, 3.23, 4.16], [4.18, 2.6, 7.56], [8.9, 1.75, 9.27], [0.57, 8.23, 10.34], [7.88, 0.47, 6.84], [3.29, 4.35, 2.84], [6.95, 6.53, 7.54]], "Si": [[5.5, 6.12, 2.67], [3.92, 1.28, 9.8], [0.28, 4.55, 6.69], [3.95, 9.4, 5.69], [3.73, 9.26, 1.89], [2.29, 4.06, 9.63], [2.58, 7.51, 4.71], [4.79, 5.21, 8.47], [9.7, 2.46, 0.82], [6.55, 9.61, 8.56], [7.76, 5.55, 3.53], [0.25, 10.7, 9.21], [2.49, 8.6, 8.4], [1.24, 10.37, 1.63], [0.66, 0.47, 4.82], [8.25, 10.52, 2.54], [6.67, 2.68, 5.93]]}}, "density": {"method": "The volume that VASP's r²SCAN gave after the learned potential's quench.", "known_error": "Against 31 measured amorphous metals it was 3% high on average, and its root-mean-square error in a change was 9%.", "g_per_cm3": 7.28}}